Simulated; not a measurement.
{"formula": "NH4FeBP2O8(OH)", "space_group": "P2_1/c", "property": "electric field gradients and quadrupole couplings", "method": {"name": "r²SCAN+U (U = 2.5 eV on Fe)", "program": "dft", "known_error": "In our tests on 74 crystals, none a known magnet or with a U, 83 quadrupole couplings lay typically 10% from the measured ones, but small ones can be far off, and in four salts with nearly degenerate d orbitals Fe's Mössbauer splittings were mostly 1.6 to 3 times too large."}, "notes": ["The gradients are for atoms at rest. Vzz is the tensor's principal value of largest size. A coupling is the size of eQVzz/h, for the isotope's tabulated quadrupole moment Q (Stone, IAEA, INDC(NDS)-0833, 2021). A site's number counts its element's sites in the structure's order.", "The gradients are those of the magnetic state, whose order, uneven filling of the orbitals or slight distortion can give a site a gradient or an asymmetry that the structure's symmetry forbids. Where it makes a site's atoms differ, the largest is given. An NQR line leaves out the hyperfine field of that order, which would split it.", "Our tests had no ²H, and no ¹⁴N in a molecule. Where water or a CH₃, NH₃ or NH₄ group turns, a measured coupling is an average, and can be far smaller.", "The remaining notes are on the crystal's structure and ground state.", "In our tests on oxides, the gap in r²SCAN with a U missed measured ones by 0.5 eV on average, and was about as often too wide as too narrow.", "r²SCAN+U can choose the wrong magnetic order, or give one to a crystal that really has none."], "caution": "Some of these results are doubtful; see the notes after them.", "structure": {"cell": {"a": 9.47, "b": 8.265, "c": 9.764, "beta": 103.13}, "sites": [["N", "4e", 0.1747, 0.0932, 0.0686], ["H", "4e", 0.1088, 0.1874, 0.0266], ["H", "4e", 0.1389, 0.0463, 0.1532], ["H", "4e", 0.1738, 0.005, -0.006], ["H", "4e", 0.2776, 0.1353, 0.1068], ["H", "4e", 0.3963, 0.0836, 0.5019], ["Fe", "4e", 0.2111, 0.6563, 0.934], ["B", "4e", 0.3323, 0.0661, 0.6902], ["P", "4e", 0.0772, 0.5572, 0.2053], ["P", "4e", 0.4207, 0.7442, 0.7229], ["O", "4e", 0.0732, 0.514, 0.8047], ["O", "4e", 0.0865, 0.6623, 0.0789], ["O", "4e", 0.1165, 0.6479, 0.3461], ["O", "4e", 0.1873, 0.0867, 0.7162], ["O", "4e", 0.3123, 0.0519, 0.5357], ["O", "4e", 0.3501, 0.632, 0.8109], ["O", "4e", 0.3638, 0.7186, 0.5666], ["O", "4e", 0.407, 0.5757, 0.2642], ["O", "4e", 0.4117, 0.2146, 0.7384]], "relaxed_in": "r²SCAN+U (U = 2.5 eV on Fe)", "starting_structure": "a measured one from the Crystallography Open Database"}, "values": {"sites": {"N": {"Vzz_1e21_V_per_m2": -0.76, "asymmetry": 0.97, "isotope": "14N", "quadrupole_coupling_size_MHz": 0.378, "highest_NQR_line_MHz": 0.375}, "H1": {"Vzz_1e21_V_per_m2": 3.13, "asymmetry": 0.01, "isotope": "2H", "quadrupole_coupling_size_MHz": 0.217, "highest_NQR_line_MHz": 0.163}, "H2": {"Vzz_1e21_V_per_m2": 2.58, "asymmetry": 0.01, "isotope": "2H", "quadrupole_coupling_size_MHz": 0.178, "highest_NQR_line_MHz": 0.134}, "H3": {"Vzz_1e21_V_per_m2": 2.84, "asymmetry": 0.01, "isotope": "2H", "quadrupole_coupling_size_MHz": 0.196, "highest_NQR_line_MHz": 0.147}, "H4": {"Vzz_1e21_V_per_m2": 3.13, "asymmetry": 0.02, "isotope": "2H", "quadrupole_coupling_size_MHz": 0.216, "highest_NQR_line_MHz": 0.163}, "H5": {"Vzz_1e21_V_per_m2": 4.3, "asymmetry": 0.08, "isotope": "2H", "quadrupole_coupling_size_MHz": 0.297, "highest_NQR_line_MHz": 0.229}, "Fe": {"Vzz_1e21_V_per_m2": -2.29, "asymmetry": 0.4}, "B": {"Vzz_1e21_V_per_m2": -0.22, "asymmetry": 0.52, "Vzz_axis": "at 22° to its shortest bond (to O)", "isotope": "11B", "quadrupole_coupling_size_MHz": 0.22, "highest_NQR_line_MHz": 0.115}, "P1": {"Vzz_1e21_V_per_m2": 2.3, "asymmetry": 0.44}, "P2": {"Vzz_1e21_V_per_m2": -3.25, "asymmetry": 0.42}, "O1": {"Vzz_1e21_V_per_m2": 9.19, "asymmetry": 0.34, "isotope": "17O", "quadrupole_coupling_size_MHz": 5.69, "highest_NQR_line_MHz": 1.67}, "O2": {"Vzz_1e21_V_per_m2": 9.14, "asymmetry": 0.33, "isotope": "17O", "quadrupole_coupling_size_MHz": 5.66, "highest_NQR_line_MHz": 1.66}, "O3": {"Vzz_1e21_V_per_m2": 9.62, "asymmetry": 0.3, "isotope": "17O", "quadrupole_coupling_size_MHz": 5.95, "highest_NQR_line_MHz": 1.75}, "O4": {"Vzz_1e21_V_per_m2": 11.2, "asymmetry": 0.61, "isotope": "17O", "quadrupole_coupling_size_MHz": 6.94, "highest_NQR_line_MHz": 1.96}, "O5": {"Vzz_1e21_V_per_m2": 12.8, "asymmetry": 0.92, "isotope": "17O", "quadrupole_coupling_size_MHz": 7.95, "highest_NQR_line_MHz": 2.13}, "O6": {"Vzz_1e21_V_per_m2": 9.36, "asymmetry": 0.32, "isotope": "17O", "quadrupole_coupling_size_MHz": 5.8, "highest_NQR_line_MHz": 1.71}, "O7": {"Vzz_1e21_V_per_m2": 8.82, "asymmetry": 0.34, "isotope": "17O", "quadrupole_coupling_size_MHz": 5.46, "highest_NQR_line_MHz": 1.6}, "O8": {"Vzz_1e21_V_per_m2": 12.5, "asymmetry": 0.32, "isotope": "17O", "quadrupole_coupling_size_MHz": 7.75, "highest_NQR_line_MHz": 2.28}, "O9": {"Vzz_1e21_V_per_m2": 11.7, "asymmetry": 0.45, "isotope": "17O", "quadrupole_coupling_size_MHz": 7.26, "highest_NQR_line_MHz": 2.1}}}, "ground_state": {"method": "r²SCAN+U", "program": "dft", "energy_above_hull_meV_per_atom": 0, "magnetic_order": "antiferromagnetic"}, "notes_on_the_results": {"notes": ["By Löwdin's projections, B's p orbital along the axis of Vzz holds 0.58 electrons, and the two across it 0.58 each on average. These counts move charge from anions to cations, so they compare only between sites with like neighbours, and to about 0.03 electron. In our tests an imbalance of under 0.2 electron followed the gradient poorly.", "Where the asymmetry is near 1, Vzz's sign and axis say little."]}, "run_times": {"this_property": ["r²SCAN+U single point with electric field gradients (76 atoms, 60 k-points, spin-polarised): 2.5 min on 16 vCPUs (AMD EPYC).", "r²SCAN+U single point (76 atoms, 60 k-points, spin-polarised): 3.0 min on 16 vCPUs (AMD EPYC).", "Together these used 89 vCPU-minutes."]}}